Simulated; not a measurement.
{"formula": "Co2TeO3", "space_group": "C2/c", "property": "band gap", "method": {"name": "HSE06, without phonons or spin–orbit coupling, but for the values that name the coupling", "program": "dft", "known_error": "In our tests on 44 magnetic insulators of 3d metals, HSE06 missed the measured gap, mostly an edge of absorption, by 0.7 eV on average, and was usually too wide."}, "notes": ["Those differ slightly, which adds to the error of any difference between the runs, and can by itself fail a check.", "Whether the gap is direct is judged in the zone of the magnetic cell, which is twice as large as the crystal's primitive cell and folds its bands.", "That is with the moments along c, and is only an estimate, since a magnet's band edges may be other states in the two methods.", "The remaining notes are on the crystal's structure and ground state.", "r²SCAN+U can choose the wrong magnetic order, or give one to a crystal that really has none."], "values": {"band_gap_eV": 1.17, "gap_type": "indirect", "least_direct_gap_eV": 1.33, "band_gap_with_spin_orbit_eV": 1.18, "sizes_of_the_largest_moments_within_atomic_spheres_μB": {"Co": 2.47}}, "structure": {"cell": {"a": 10.802, "b": 5.544, "c": 6.579, "beta": 121.24}, "sites": [["Co", "8f", 0.1817, 0.1299, 0.2776], ["Te", "4e", 0, 0.5805, 0.25], ["O", "4e", 0, 0.2216, 0.25], ["O", "8f", 0.2251, 0.4896, 0.3792]], "relaxed_in": "r²SCAN+U (U = 2.3 eV on Co)", "starting_structure": "a calculated one from the Alexandria database"}, "ground_state": {"method": "r²SCAN+U", "program": "dft", "energy_above_hull_meV_per_atom": 250, "band_gap_eV": 0.68, "band_gap_with_spin_orbit_eV": 0.69, "magnetic_order": "antiferromagnetic"}, "notes_on_the_results": {"notes": ["The gap with spin–orbit coupling is HSE06's, plus the 0.01 eV that the coupling adds to the gap in r²SCAN+U on this structure."]}, "run_times": {"this_property": ["HSE06 single point with band energies (24 atoms, 24 k-points, bands at 6 k-points, spin-polarised): 1.9 min on 16 vCPUs (AMD EPYC).", "PBEsol+U single point, 2 runs (24 atoms, 8 k-points, spin-polarised): 13 to 14 s each on 4 vCPUs (AMD EPYC).", "PBEsol+U search for the lowest filling of the orbitals (24 atoms, 8 k-points, spin-polarised, light settings): 66 s on 4 vCPUs (AMD EPYC).", "HSE06 single point with band energies (24 atoms, 24 k-points, bands at 6 k-points, spin-polarised): 10 min on 16 vCPUs (AMD EPYC).", "Together these used 3.4 vCPU-hours."]}}